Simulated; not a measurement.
{"formula": "Fe2Ti3W(PO4)6", "space_group": "P1", "property": "band gap", "method": {"name": "HSE06, without phonons or spin–orbit coupling", "program": "dft", "known_error": "In our tests on 44 magnetic insulators of 3d metals, HSE06 missed the measured gap, mostly an edge of absorption, by 0.7 eV on average, and was usually too wide."}, "notes": ["Spin–orbit coupling, which is left out, may change this gap.", "An atomic sphere holds only a third to three quarters of a 4d or 5d ion's spin.", "Coordinates of k are in the reciprocal axes of the conventional cell.", "The remaining notes are on the crystal's structure and ground state.", "The gap in r²SCAN+U may be too narrow, but a U on Mo or W can also open a gap in a crystal that is really a metal.", "The magnetic orders were compared without spin–orbit coupling, which is strong on W, and can change which is lowest.", "r²SCAN+U can choose the wrong magnetic order, or give one to a crystal that really has none.", "With a U, an order of the d orbitals can distort a crystal far more than it really does."], "caution": "Some of these results are doubtful; see the notes after them.", "structure": {"cell": {"a": 8.489, "b": 8.571, "c": 8.576, "alpha": 60.68, "beta": 60.95, "gamma": 60.83}, "sites": [["Fe", "1a", 0, 0, 0], ["Fe", "1a", 0.496, 0.4954, 0.497], ["Ti", "1a", 0.1392, 0.1398, 0.1394], ["Ti", "1a", 0.3519, 0.3488, 0.3505], ["Ti", "1a", 0.6425, 0.6435, 0.6447], ["W", "1a", 0.8591, 0.8575, 0.86], ["P", "1a", 0.0479, 0.4542, 0.7437], ["P", "1a", 0.2532, 0.9496, 0.5371], ["P", "1a", 0.4513, 0.7436, 0.045], ["P", "1a", 0.5388, 0.2518, 0.9516], ["P", "1a", 0.7455, 0.0441, 0.4535], ["P", "1a", 0.9478, 0.5341, 0.2549], ["O", "1a", 0.0233, 0.6092, 0.7971], ["O", "1a", 0.0516, 0.264, 0.9047], ["O", "1a", 0.0988, 0.9475, 0.7312], ["O", "1a", 0.1063, 0.4744, 0.3315], ["O", "1a", 0.185, 0.9839, 0.3867], ["O", "1a", 0.2441, 0.4264, 0.5836], ["O", "1a", 0.259, 0.9052, 0.0487], ["O", "1a", 0.329, 0.107, 0.4797], ["O", "1a", 0.3898, 0.181, 0.9851], ["O", "1a", 0.4128, 0.754, 0.5606], ["O", "1a", 0.4231, 0.5827, 0.2379], ["O", "1a", 0.4801, 0.3252, 0.1099], ["O", "1a", 0.507, 0.6789, 0.8803], ["O", "1a", 0.5588, 0.4125, 0.7584], ["O", "1a", 0.5853, 0.2392, 0.4235], ["O", "1a", 0.6063, 0.7982, 0.0222], ["O", "1a", 0.6791, 0.8798, 0.5076], ["O", "1a", 0.7359, 0.097, 0.9497], ["O", "1a", 0.7513, 0.5546, 0.4145], ["O", "1a", 0.7995, 0.0191, 0.6088], ["O", "1a", 0.8831, 0.5086, 0.6765], ["O", "1a", 0.9061, 0.0496, 0.2629], ["O", "1a", 0.9469, 0.7285, 0.1009], ["O", "1a", 0.9818, 0.3856, 0.1852]], "relaxed_in": "r²SCAN+U (U = 2.5 eV on Fe, 1.4 eV on Ti and 3 eV on W)", "starting_structure": "a calculated one from the Materials Project"}, "values": {"band_gap_eV": 1.05, "gap_type": "direct", "valence_top_at": "zone-boundary point k = (0.5, 0.5, 0.5)", "conduction_bottom_at": "zone-boundary point k = (0.5, 0.5, 0.5)", "least_direct_gap_eV": 1.05, "band_gap_with_spin_orbit_eV": null, "sizes_of_the_largest_moments_within_atomic_spheres_μB": {"Fe": 3.57, "W": 1.38, "Ti": 0.69}}, "ground_state": {"method": "r²SCAN+U", "program": "dft", "energy_above_hull_meV_per_atom": 22, "band_gap_eV": 0.88, "band_gap_with_spin_orbit_eV": 0.87, "magnetic_order": "ferrimagnetic", "kind_of_order_is_decided_in_this_method": false}, "notes_on_the_results": {"notes": ["Both edges belong to the minority spin.", "HSE06 can hold up moments and open a false gap in a compound of a 4d or 5d metal that is really a metal, as many ruthenates and molybdates are.", "HSE06 with spin–orbit coupling isn't set up here for magnets. The change that the coupling makes in r²SCAN+U would leave a gap of 1.05 eV, but what it does to this partly filled shell there needn't hold in HSE06.", "The remaining notes are on the crystal's structure and ground state.", "The crystal's structure is within 0.1 Å of space group R3.", "The crystal's relaxation began in space group R3 with 36 atoms in the primitive cell, and didn't keep that symmetry.", "The lowest calculated mixture of competing phases rests on the fitted energy of W, with which that metal's compounds are usually off by 0.1 eV for each of its atoms, and seldom by over 0.3. Alloys and other metal-rich compounds of W are left out in r²SCAN+U, and one of them might lower the mixture.", "The magnetic order is undecided, since the lowest states are too close to rank with confidence."]}, "run_times": {"this_property": ["HSE06 single point with band energies, 2 runs (36 atoms, 3×3×3 k-mesh, bands at 7 k-points, spin-polarised): 2.4 to 3.5 min each on 32 vCPUs (AMD EPYC).", "PBEsol+U single point, 2 runs (36 atoms, 8 k-points, spin-polarised): 24 to 51 s each on 4 vCPUs (AMD EPYC).", "PBEsol+U search for the lowest filling of the orbitals (36 atoms, 8 k-points, spin-polarised, light settings): 5.7 min on 4 vCPUs (AMD EPYC).", "Together these used 3.6 vCPU-hours."]}}